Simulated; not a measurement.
{"material": "monolayer GaSe on TaS₂", "family": "contacts to monolayer semiconductors", "design": {"channel": "GaSe", "contact": "TaS2", "face": null}, "system": "monolayer GaSe on TaS₂", "channel": "GaSe", "contact": "TaS₂", "contact_structure": "2H", "contact_face": "(0001)", "method": "One unstrained sheet on a slab of the contact, relaxed in r²SCAN+rVV10 by our DFT code, with 0.1 eV of Gaussian smearing, from a structure that the learned potential PET-MAD had chosen and relaxed. The free sheet's HSE06 band edges, with spin–orbit shifts from r²SCAN in VASP, are placed by the electrostatic potential at the sheet's innermost atoms. The values are the cells' weighted mean.", "check_against_measurements": {"summary": "Against published spectra of 18 monolayers on clean conductors (such as those of Bruix et al.), hole barriers were 0.20 eV off (root mean square, and 0.64 at worst), and the change from one channel to another 0.13 eV off, while three monolayer transistors' electron barriers (Xing et al. and Liu et al.) were 0.16 to 0.63 eV under the calculated ones. The change from one contact to another is much less sure: in those spectra it was 0.23 eV off, no better than predicting no change (0.20), and in devices, mostly of thicker flakes that were calculated as one sheet, it was 0.34 eV off against 0.42, a gain that rests on one laboratory's series, with only 5 of 14 large calculated changes measured at half their size or more. One more measured contact gave no result, as its relaxation didn't settle. A later comparison, with one spectrum each of MoSSe, WSSe, PtTe₂, phosphorene, arsenene and PbI₂ (such as that of Sakano et al.), was worse: their hole barriers were 0.38 eV off (0.73 for phosphorene), and a change of channel 0.41 eV, against 0.73 for predicting none. Beyond those, only the dichalcogenides of Mo and W, PtSe₂, InSe and GaSe were compared. The other properties, the metallic compounds and most of the other contacts weren't.", "properties": {"electron barrier": {"bar": "missed, with an error of 0.23 eV in a change of contact in spectra, against 0.20 for predicting no change, though it met the bar in devices and, over all the spectra, for a change of channel", "least_change_taken_as_resolved": "0.45 eV"}, "hole barrier": {"bar": "missed, with an error of 0.23 eV in a change of contact in spectra, against 0.20 for predicting no change, though it met the bar in devices and, over all the spectra, for a change of channel", "least_change_taken_as_resolved": "0.45 eV"}}, "failed": {"a barrier's change between two contacts, against spectra": "an error in a change of 0.23 eV, against a bar of 0.40 and 0.20 for predicting no change, though it beat that against devices"}}, "limits": "This is an ideal, clean and static contact to an undoped sheet, unlike a metal that is evaporated straight onto one. The free sheet's edges are moved rigidly, which leaves out the contact's screening of the gap and the mixing of their states. Barriers read from transistors can be far lower. Only Fe, Co and Ni have spin, and no charge density wave is looked for. The sheet can shift one thin slab's work function by up to about 0.3 eV.", "definitions": "The electron barrier is the sheet's conduction edge less the Fermi level, and the hole barrier the Fermi level less its valence edge. The spacing is between the two facing planes of atoms. The work of separation parts the two without letting either relax.", "free_sheet": {"lattice_A": [3.75, 3.75], "ionisation_energy_eV": 6.312, "electron_affinity_eV": 3.324}, "values": {"electron_barrier_eV": 2.428, "hole_barrier_eV": 0.56, "work_function_of_slab_underside_eV": 6.132, "vacuum_level_change_on_adding_sheet_eV": -0.387, "rigid_work_of_separation_J_per_m2": 0.257, "spacing_between_outer_planes_A": 3.368}, "cells": [{"contact_thickness": "2 layers", "contact_strains": [-0.0047, -0.0047], "area_A2": 85.26, "weight": 0.785, "values": {"electron_barrier_eV": 2.417, "hole_barrier_eV": 0.571, "work_function_of_slab_underside_eV": 6.122, "vacuum_level_change_on_adding_sheet_eV": -0.389, "rigid_work_of_separation_J_per_m2": 0.26, "spacing_between_outer_planes_A": 3.363}, "largest_force_eV_per_A": 0.032, "structure_from_learned_potential": {"cell_A": [[-1.875, 9.743, 0.0], [-7.5, -6.496, 0.0], [0.0, 0.0, 31.56]], "symbols": ["Ga", "Ga", "Se", "Se", "Ga", "Ga", "Se", "Se", "Ga", "Ga", "Se", "Se", "Ga", "Ga", "Se", "Se", "Ga", "Ga", "Se", "Se", "Ga", "Ga", "Se", "Se", "Ga", "Ga", "Se", "Se", "S", "S", "S", "S", "S", "S", "S", "S", "S", "Ta", "Ta", "Ta", "Ta", "Ta", "Ta", "Ta", "Ta", "Ta", "S", "S", "S", "S", "S", "S", "S", "S", "S", "S", "S", "S", "S", "S", "S", "S", "S", "S", "Ta", "Ta", "Ta", "Ta", "Ta", "Ta", "Ta", "Ta", "Ta", "S", "S", "S", "S", "S", "S", "S", "S", "S"], "positions_A": [[-5.766, -3.034, 23.379], [-5.761, -3.036, 20.934], [-5.764, -0.865, 24.548], [-5.768, -0.86, 19.802], [-7.644, 0.22, 23.383], [-7.648, 0.221, 20.939], [-7.637, 2.386, 24.556], [-7.65, 2.383, 19.778], [-3.888, 0.218, 23.379], [-3.885, 0.224, 20.934], [-3.892, 2.386, 24.547], [-3.892, 2.384, 19.768], [-5.768, 3.465, 23.369], [-5.767, 3.465, 20.921], [-5.765, 5.628, 24.549], [-5.757, 5.637, 19.776], [-0.142, 0.216, 23.388], [-0.141, 0.215, 20.944], [-0.143, 2.386, 24.554], [-0.132, 2.373, 19.784], [-2.017, 3.464, 23.373], [-2.016, 3.462, 20.925], [-2.017, 5.628, 24.551], [-2.017, 5.628, 19.781], [-3.891, 6.715, 23.38], [-3.89, 6.717, 20.933], [-3.892, 8.878, 24.56], [-3.887, 8.885, 19.778], [-1.25, 6.515, 16.401], [-3.759, 4.344, 16.415], [-0.639, 3.272, 16.397], [-6.251, 2.175, 16.408], [-3.132, 1.088, 16.409], [-0.01, 0.014, 16.416], [-5.631, -1.076, 16.377], [-4.388, 7.583, 16.408], [-6.897, 5.426, 16.401], [-1.889, 4.707, 14.84], [-4.38, 2.536, 14.848], [-1.259, 1.453, 14.846], [-6.883, 0.375, 14.832], [-3.754, -0.714, 14.834], [-2.51, 7.952, 14.846], [-6.264, -2.88, 14.827], [-5.012, 5.78, 14.846], [-7.512, 3.615, 14.846], [-1.264, 6.512, 13.282], [-3.764, 4.342, 13.288], [-0.644, 3.259, 13.28], [-6.257, 2.182, 13.285], [-3.133, 1.097, 13.286], [-0.011, 0.012, 13.289], [-5.634, -1.07, 13.271], [-4.384, 7.585, 13.285], [-6.885, 5.418, 13.282], [-7.5, -1.444, 10.12], [-2.5, 2.887, 10.12], [-6.875, -4.691, 10.12], [-5.0, 0.722, 10.12], [-1.875, -0.361, 10.12], [-8.126, 1.804, 10.12], [-4.375, -2.526, 10.12], [-3.125, 6.135, 10.12], [-5.625, 3.97, 10.12], [-1.875, 4.691, 8.566], [-4.375, 2.526, 8.566], [-1.25, 1.444, 8.566], [-6.875, 0.361, 8.566], [-3.75, -0.722, 8.566], [-2.5, 7.939, 8.566], [-6.25, -2.887, 8.566], [-5.0, 5.774, 8.566], [-7.5, 3.609, 8.566], [-7.5, -1.444, 7.0], [-2.5, 2.887, 7.0], [-6.875, -4.691, 7.0], [-5.0, 0.722, 7.0], [-1.875, -0.361, 7.0], [-8.126, 1.804, 7.0], [-4.375, -2.526, 7.0], [-3.125, 6.135, 7.0], [-5.625, 3.97, 7.0]]}, "structure_after_dft": {"cell_A": [[-1.875, 9.743, 0.0], [-7.5, -6.496, 0.0], [0.0, 0.0, 31.56]], "symbols": ["Ga", "Ga", "Se", "Se", "Ga", "Ga", "Se", "Se", "Ga", "Ga", "Se", "Se", "Ga", "Ga", "Se", "Se", "Ga", "Ga", "Se", "Se", "Ga", "Ga", "Se", "Se", "Ga", "Ga", "Se", "Se", "S", "S", "S", "S", "S", "S", "S", "S", "S", "Ta", "Ta", "Ta", "Ta", "Ta", "Ta", "Ta", "Ta", "Ta", "S", "S", "S", "S", "S", "S", "S", "S", "S", "S", "S", "S", "S", "S", "S", "S", "S", "S", "Ta", "Ta", "Ta", "Ta", "Ta", "Ta", "Ta", "Ta", "Ta", "S", "S", "S", "S", "S", "S", "S", "S", "S"], "positions_A": [[-5.764, -3.026, 23.3], [-5.762, -3.028, 20.87], [-5.765, -0.855, 24.449], [-5.768, -0.851, 19.736], [-7.646, 0.23, 23.302], [-7.652, 0.231, 20.871], [-7.638, 2.393, 24.464], [-7.648, 2.393, 19.707], [-3.884, 0.229, 23.3], [-3.882, 0.234, 20.869], [-3.891, 2.394, 24.457], [-3.894, 2.393, 19.7], [-5.766, 3.474, 23.295], [-5.767, 3.474, 20.861], [-5.761, 5.638, 24.456], [-5.755, 5.645, 19.71], [-0.14, 0.224, 23.307], [-0.141, 0.224, 20.876], [-0.141, 2.393, 24.46], [-0.134, 2.382, 19.713], [-2.015, 3.472, 23.294], [-2.017, 3.47, 20.861], [-2.016, 5.636, 24.458], [-2.018, 5.634, 19.706], [-3.887, 6.726, 23.299], [-3.884, 6.729, 20.866], [-3.89, 8.887, 24.467], [-3.886, 8.895, 19.703], [-1.239, 6.496, 16.312], [-3.753, 4.327, 16.383], [-0.631, 3.259, 16.306], [-6.243, 2.161, 16.382], [-3.141, 1.097, 16.357], [0.025, 0.005, 16.375], [-5.626, -1.094, 16.285], [-4.386, 7.538, 16.355], [-6.888, 5.405, 16.373], [-1.934, 4.684, 14.786], [-4.406, 2.551, 14.796], [-1.263, 1.362, 14.793], [-6.855, 0.422, 14.778], [-3.67, -0.711, 14.784], [-2.541, 8.004, 14.797], [-6.216, -2.945, 14.772], [-5.026, 5.725, 14.795], [-7.462, 3.604, 14.797], [-1.252, 6.494, 13.26], [-3.758, 4.325, 13.213], [-0.635, 3.248, 13.256], [-6.246, 2.172, 13.203], [-3.14, 1.106, 13.23], [0.028, 0.001, 13.226], [-5.625, -1.088, 13.251], [-4.38, 7.538, 13.234], [-6.873, 5.395, 13.202], [-7.5, -1.444, 10.251], [-2.5, 2.887, 10.251], [-6.875, -4.691, 10.251], [-5.0, 0.722, 10.251], [-1.875, -0.361, 10.251], [-8.126, 1.804, 10.251], [-4.375, -2.526, 10.251], [-3.125, 6.135, 10.251], [-5.625, 3.97, 10.251], [-1.875, 4.691, 8.697], [-4.375, 2.526, 8.697], [-1.25, 1.444, 8.697], [-6.875, 0.361, 8.697], [-3.75, -0.722, 8.697], [-2.5, 7.939, 8.697], [-6.25, -2.887, 8.697], [-5.0, 5.774, 8.697], [-7.5, 3.609, 8.697], [-7.5, -1.444, 7.136], [-2.5, 2.887, 7.136], [-6.875, -4.691, 7.136], [-5.0, 0.722, 7.136], [-1.875, -0.361, 7.136], [-8.126, 1.804, 7.136], [-4.375, -2.526, 7.136], [-3.125, 6.135, 7.136], [-5.625, 3.97, 7.136]]}}, {"contact_thickness": "2 layers", "contact_strains": [0.0172, 0.0172], "area_A2": 158.34, "weight": 0.215, "values": {"electron_barrier_eV": 2.469, "hole_barrier_eV": 0.519, "work_function_of_slab_underside_eV": 6.168, "vacuum_level_change_on_adding_sheet_eV": -0.382, "rigid_work_of_separation_J_per_m2": 0.249, "spacing_between_outer_planes_A": 3.387}, "largest_force_eV_per_A": 0.021, "structure_from_learned_potential": {"cell_A": [[-3.75, 12.991, 0.0], [-9.376, -9.743, 0.0], [0.0, 0.0, 31.413]], "symbols": ["Ga", "Ga", "Se", "Se", "Ga", "Ga", "Se", "Se", "Ga", "Ga", "Se", "Se", "Ga", "Ga", "Se", "Se", "Ga", "Ga", "Se", "Se", "Ga", "Ga", "Se", "Se", "Ga", "Ga", "Se", "Se", "Ga", "Ga", "Se", "Se", "Ga", "Ga", "Se", "Se", "Ga", "Ga", "Se", "Se", "Ga", "Ga", "Se", "Se", "Ga", "Ga", "Se", "Se", "Ga", "Ga", "Se", "Se", "S", "S", "S", "S", "S", "S", "S", "S", "S", "S", "S", "S", "S", "S", "S", "S", "Ta", "Ta", "Ta", "Ta", "Ta", "Ta", "Ta", "Ta", "Ta", "Ta", "Ta", "Ta", "Ta", "Ta", "Ta", "Ta", "S", "S", "S", "S", "S", "S", "S", "S", "S", "S", "S", "S", "S", "S", "S", "S", "S", "S", "S", "S", "S", "S", "S", "S", "S", "S", "S", "S", "S", "S", "S", "S", "Ta", "Ta", "Ta", "Ta", "Ta", "Ta", "Ta", "Ta", "Ta", "Ta", "Ta", "Ta", "Ta", "Ta", "Ta", "Ta", "S", "S", "S", "S", "S", "S", "S", "S", "S", "S", "S", "S", "S", "S", "S", "S"], "positions_A": [[-7.84, -6.132, 23.234], [-7.83, -6.135, 20.79], [-7.841, -3.965, 24.406], [-7.839, -3.96, 19.655], [-9.72, -2.883, 23.238], [-9.726, -2.886, 20.795], [-9.717, -0.713, 24.404], [-9.737, -0.72, 19.644], [-11.598, 0.368, 23.236], [-11.606, 0.368, 20.791], [-11.588, 2.534, 24.409], [-11.596, 2.527, 19.627], [-5.965, -2.88, 23.237], [-5.964, -2.87, 20.794], [-5.969, -0.71, 24.4], [-5.974, -0.705, 19.638], [-7.846, 0.369, 23.223], [-7.854, 0.375, 20.776], [-7.839, 2.537, 24.39], [-7.851, 2.533, 19.606], [-9.719, 3.613, 23.22], [-9.717, 3.613, 20.772], [-9.709, 5.778, 24.396], [-9.704, 5.786, 19.628], [-4.09, 0.364, 23.228], [-4.09, 0.371, 20.782], [-4.099, 2.534, 24.394], [-4.086, 2.524, 19.612], [-5.968, 3.612, 23.202], [-5.968, 3.614, 20.751], [-5.966, 5.773, 24.389], [-5.962, 5.783, 19.606], [-7.837, 6.863, 23.218], [-7.831, 6.869, 20.772], [-7.839, 9.024, 24.403], [-7.837, 9.047, 19.637], [-0.342, 0.361, 23.236], [-0.339, 0.359, 20.79], [-0.341, 2.53, 24.406], [-0.325, 2.521, 19.64], [-2.217, 3.607, 23.227], [-2.215, 3.599, 20.781], [-2.221, 5.775, 24.4], [-2.217, 5.764, 19.64], [-4.093, 6.861, 23.223], [-4.098, 6.858, 20.777], [-4.092, 9.022, 24.41], [-4.098, 9.027, 19.63], [-5.964, 10.112, 23.236], [-5.963, 10.119, 20.79], [-5.969, 12.277, 24.413], [-5.964, 12.279, 19.628], [-2.79, 9.768, 16.28], [-5.143, 7.335, 16.284], [-1.848, 6.533, 16.242], [-7.5, 4.894, 16.29], [-4.204, 4.093, 16.282], [-0.935, 3.291, 16.25], [-9.835, 2.456, 16.285], [-6.548, 1.633, 16.282], [-3.273, 0.831, 16.286], [0.002, 0.03, 16.287], [-8.879, -0.799, 16.242], [-5.618, -1.624, 16.25], [-2.339, -2.421, 16.287], [-7.968, -4.038, 16.212], [-4.697, -4.859, 16.259], [-7.046, -7.277, 16.258], [-3.273, 7.878, 14.728], [-5.62, 5.436, 14.748], [-2.342, 4.63, 14.716], [-7.959, 2.994, 14.748], [-4.676, 2.187, 14.746], [-1.402, 1.374, 14.737], [-10.3, 0.565, 14.73], [-7.011, -0.251, 14.714], [-3.736, -1.066, 14.735], [-4.21, 11.117, 14.749], [-9.366, -2.679, 14.684], [-6.082, -3.505, 14.696], [-6.555, 8.678, 14.739], [-8.438, -5.939, 14.694], [-8.904, 6.236, 14.73], [-11.248, 3.805, 14.738], [-2.808, 9.773, 13.202], [-5.155, 7.326, 13.206], [-1.882, 6.523, 13.174], [-7.491, 4.885, 13.21], [-4.226, 4.082, 13.204], [-0.947, 3.262, 13.181], [-9.832, 2.46, 13.206], [-6.549, 1.656, 13.203], [-3.277, 0.834, 13.206], [0.002, 0.016, 13.208], [-8.895, -0.775, 13.174], [-5.605, -1.6, 13.179], [-2.331, -2.418, 13.208], [-7.961, -4.043, 13.155], [-4.671, -4.866, 13.187], [-7.024, -7.303, 13.186], [-10.782, -1.353, 10.073], [-3.75, 5.954, 10.073], [-9.844, -4.601, 10.073], [-6.094, 3.518, 10.073], [-2.813, 2.706, 10.073], [-8.907, -7.849, 10.073], [-8.438, 1.083, 10.073], [-5.157, 0.271, 10.073], [-1.875, -0.541, 10.073], [-11.72, 1.895, 10.073], [-7.5, -2.165, 10.073], [-4.219, -2.977, 10.073], [-4.688, 9.202, 10.073], [-6.563, -5.413, 10.073], [-7.032, 6.766, 10.073], [-9.376, 4.33, 10.073], [-3.282, 7.849, 8.544], [-5.625, 5.413, 8.544], [-2.344, 4.601, 8.544], [-7.969, 2.977, 8.544], [-4.688, 2.165, 8.544], [-1.406, 1.353, 8.544], [-10.313, 0.541, 8.544], [-7.032, -0.271, 8.544], [-3.75, -1.083, 8.544], [-4.219, 11.097, 8.544], [-9.376, -2.706, 8.544], [-6.094, -3.518, 8.544], [-6.563, 8.661, 8.544], [-8.438, -5.954, 8.544], [-8.907, 6.225, 8.544], [-11.251, 3.789, 8.544], [-10.782, -1.353, 7.0], [-3.75, 5.954, 7.0], [-9.844, -4.601, 7.0], [-6.094, 3.518, 7.0], [-2.813, 2.706, 7.0], [-8.907, -7.849, 7.0], [-8.438, 1.083, 7.0], [-5.157, 0.271, 7.0], [-1.875, -0.541, 7.0], [-11.72, 1.895, 7.0], [-7.5, -2.165, 7.0], [-4.219, -2.977, 7.0], [-4.688, 9.202, 7.0], [-6.563, -5.413, 7.0], [-7.032, 6.766, 7.0], [-9.376, 4.33, 7.0]]}, "structure_after_dft": {"cell_A": [[-3.75, 12.991, 0.0], [-9.376, -9.743, 0.0], [0.0, 0.0, 31.413]], "symbols": ["Ga", "Ga", "Se", "Se", "Ga", "Ga", "Se", "Se", "Ga", "Ga", "Se", "Se", "Ga", "Ga", "Se", "Se", "Ga", "Ga", "Se", "Se", "Ga", "Ga", "Se", "Se", "Ga", "Ga", "Se", "Se", "Ga", "Ga", "Se", "Se", "Ga", "Ga", "Se", "Se", "Ga", "Ga", "Se", "Se", "Ga", "Ga", "Se", "Se", "Ga", "Ga", "Se", "Se", "Ga", "Ga", "Se", "Se", "S", "S", "S", "S", "S", "S", "S", "S", "S", "S", "S", "S", "S", "S", "S", "S", "Ta", "Ta", "Ta", "Ta", "Ta", "Ta", "Ta", "Ta", "Ta", "Ta", "Ta", "Ta", "Ta", "Ta", "Ta", "Ta", "S", "S", "S", "S", "S", "S", "S", "S", "S", "S", "S", "S", "S", "S", "S", "S", "S", "S", "S", "S", "S", "S", "S", "S", "S", "S", "S", "S", "S", "S", "S", "S", "Ta", "Ta", "Ta", "Ta", "Ta", "Ta", "Ta", "Ta", "Ta", "Ta", "Ta", "Ta", "Ta", "Ta", "Ta", "Ta", "S", "S", "S", "S", "S", "S", "S", "S", "S", "S", "S", "S", "S", "S", "S", "S"], "positions_A": [[-7.838, -6.132, 23.198], [-7.831, -6.133, 20.768], [-7.84, -3.964, 24.354], [-7.839, -3.96, 19.627], [-9.72, -2.882, 23.202], [-9.723, -2.885, 20.772], [-9.721, -0.712, 24.35], [-9.734, -0.72, 19.617], [-11.6, 0.369, 23.192], [-11.608, 0.369, 20.76], [-11.589, 2.533, 24.354], [-11.592, 2.527, 19.588], [-5.963, -2.877, 23.199], [-5.962, -2.871, 20.768], [-5.968, -0.709, 24.348], [-5.976, -0.706, 19.61], [-7.847, 0.372, 23.189], [-7.853, 0.378, 20.757], [-7.841, 2.537, 24.345], [-7.848, 2.534, 19.583], [-9.718, 3.613, 23.183], [-9.717, 3.612, 20.748], [-9.708, 5.778, 24.346], [-9.704, 5.786, 19.605], [-4.088, 0.366, 23.186], [-4.086, 0.369, 20.753], [-4.097, 2.53, 24.347], [-4.089, 2.525, 19.586], [-5.966, 3.613, 23.176], [-5.967, 3.613, 20.74], [-5.965, 5.774, 24.346], [-5.963, 5.779, 19.581], [-7.834, 6.865, 23.186], [-7.827, 6.868, 20.753], [-7.837, 9.028, 24.351], [-7.837, 9.043, 19.606], [-0.34, 0.36, 23.192], [-0.336, 0.354, 20.759], [-0.34, 2.527, 24.352], [-0.327, 2.521, 19.612], [-2.217, 3.604, 23.192], [-2.217, 3.596, 20.76], [-2.222, 5.773, 24.348], [-2.217, 5.764, 19.617], [-4.094, 6.862, 23.186], [-4.099, 6.859, 20.753], [-4.093, 9.024, 24.354], [-4.099, 9.024, 19.592], [-5.963, 10.114, 23.191], [-5.961, 10.12, 20.758], [-5.967, 12.276, 24.355], [-5.963, 12.278, 19.588], [-2.811, 9.761, 16.241], [-5.152, 7.312, 16.184], [-1.867, 6.492, 16.206], [-7.523, 4.883, 16.244], [-4.199, 4.081, 16.237], [-0.959, 3.279, 16.213], [-9.841, 2.434, 16.184], [-6.561, 1.596, 16.237], [-3.286, 0.812, 16.187], [-0.011, -0.01, 16.25], [-8.874, -0.815, 16.207], [-5.64, -1.631, 16.214], [-2.328, -2.442, 16.251], [-7.976, -4.061, 16.126], [-4.707, -4.901, 16.223], [-7.032, -7.298, 16.221], [-3.219, 7.881, 14.678], [-5.65, 5.353, 14.69], [-2.349, 4.611, 14.666], [-7.904, 2.997, 14.69], [-4.734, 2.217, 14.691], [-1.341, 1.37, 14.688], [-10.328, 0.48, 14.678], [-7.021, -0.272, 14.668], [-3.758, -1.157, 14.688], [-4.219, 11.098, 14.701], [-9.422, -2.653, 14.645], [-6.022, -3.51, 14.654], [-6.616, 8.707, 14.688], [-8.46, -6.028, 14.653], [-8.914, 6.217, 14.676], [-11.309, 3.833, 14.686], [-2.829, 9.768, 13.136], [-5.159, 7.307, 13.194], [-1.891, 6.487, 13.113], [-7.514, 4.879, 13.137], [-4.212, 4.07, 13.136], [-0.966, 3.256, 13.12], [-9.841, 2.439, 13.194], [-6.561, 1.613, 13.137], [-3.286, 0.813, 13.199], [-0.01, -0.022, 13.142], [-8.883, -0.792, 13.114], [-5.626, -1.609, 13.122], [-2.32, -2.435, 13.143], [-7.969, -4.062, 13.152], [-4.683, -4.903, 13.122], [-7.015, -7.316, 13.121], [-10.782, -1.353, 10.153], [-3.75, 5.954, 10.153], [-9.844, -4.601, 10.153], [-6.094, 3.518, 10.153], [-2.813, 2.706, 10.153], [-8.907, -7.849, 10.153], [-8.438, 1.083, 10.153], [-5.157, 0.271, 10.153], [-1.875, -0.541, 10.153], [-11.72, 1.895, 10.153], [-7.5, -2.165, 10.153], [-4.219, -2.977, 10.153], [-4.688, 9.202, 10.153], [-6.563, -5.413, 10.153], [-7.032, 6.766, 10.153], [-9.376, 4.33, 10.153], [-3.282, 7.849, 8.621], [-5.625, 5.413, 8.621], [-2.344, 4.601, 8.621], [-7.969, 2.977, 8.621], [-4.688, 2.165, 8.621], [-1.406, 1.353, 8.621], [-10.313, 0.541, 8.621], [-7.032, -0.271, 8.621], [-3.75, -1.083, 8.621], [-4.219, 11.097, 8.621], [-9.376, -2.706, 8.621], [-6.094, -3.518, 8.621], [-6.563, 8.661, 8.621], [-8.438, -5.954, 8.621], [-8.907, 6.225, 8.621], [-11.251, 3.789, 8.621], [-10.782, -1.353, 7.08], [-3.75, 5.954, 7.08], [-9.844, -4.601, 7.08], [-6.094, 3.518, 7.08], [-2.813, 2.706, 7.08], [-8.907, -7.849, 7.08], [-8.438, 1.083, 7.08], [-5.157, 0.271, 7.08], [-1.875, -0.541, 7.08], [-11.72, 1.895, 7.08], [-7.5, -2.165, 7.08], [-4.219, -2.977, 7.08], [-4.688, 9.202, 7.08], [-6.563, -5.413, 7.08], [-7.032, 6.766, 7.08], [-9.376, 4.33, 7.08]]}}], "notes_on_the_results": {"notes": ["in the first cell, the contact's top layer has distorted, by up to 0.08 Å, as in a charge density wave that fits this cell or by the sheet's pull, while the slab's bottom was held flat, so the barriers and the step in the vacuum level include any change that this makes in the contact", "in the second cell, the contact's top layer has distorted, by up to 0.09 Å, as in a charge density wave that fits this cell or by the sheet's pull, while the slab's bottom was held flat, so the barriers and the step in the vacuum level include any change that this makes in the contact"]}, "run_times": ["starting structure from the learned potential PET-MAD, 2 runs (82 to 148 atoms): 28 to 36 s each on 16 vCPUs (AMD EPYC, Intel Xeon).", "r²SCAN+rVV10 relaxation in our DFT code (82 atoms): 1,722 s on 16 vCPUs (AMD EPYC).", "r²SCAN+rVV10 single point in our DFT code, 2 runs (82 to 148 atoms): 119 to 277 s each on 60 vCPUs (AMD EPYC).", "r²SCAN+rVV10 single points on the whole and its two parts in our DFT code (82 atoms): 300 s on 16 vCPUs (Intel Xeon).", "r²SCAN+rVV10 relaxation in our DFT code (148 atoms): 2,551 s on 60 vCPUs (AMD EPYC).", "r²SCAN+rVV10 single points on the whole and its two parts in our DFT code (148 atoms): 348 s on 60 vCPUs (AMD EPYC)."]}